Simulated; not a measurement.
{"film": "amorphous In–Sn–Zn oxide (In:Sn:Zn = 1:1:1)", "defect": "an oxygen vacancy", "series": "Oxygen vacancies in amorphous In–Sn–Zn oxide (In:Sn:Zn = 1:1:1), from site to site", "method": "Plane-wave PAW DFT in our DFT code, at the one k-point (¼, ¼, ¼) and at the film's own fixed lattice. r²SCAN found the structures, with the middle of a smooth cutoff at 330 eV in the searches and then at 540 eV. HSE06, DD-PBE0 and HISS are single points at those structures, at 510 eV. DD-PBE0 has 1/ε∞ = 0.256 of exact exchange, by the film's calculated ε∞, and HISS is a double range-separated hybrid. An even number of electrons was relaxed without spin, and then tested for a lower magnetic state in r²SCAN, but in the hybrids only at saddles with a narrow gap. \"HSE06, relaxed\" is no single point, but has each structure converged again in HSE06. At each charge DFT relaxed starting structures about the site, and for a full shell that stayed there a learned potential proposed more. The lowest form at the site was taken, which needn't be the lowest in the cell. Where hops were searched, it then settled, step by step, into any lower minimum that it reaches with its electrons kept, either over less than 0.2 eV or, if that minimum is no hop away, by a way no higher than its lowest hop. Values are for the settled form unless they say otherwise. A vacancy lies at that O site of the perfect film which is left over when all O are matched to those by the least movement, so it can move while trapped electrons stay on some of the same metals. An ionised one often settles at another site, and its main level then includes that move. Annealing, which wasn't done, would let an ionised one find lower sites and the glass close up further about it, and so raise its levels. Where no other start held two electrons, some moved metals or an O by 1 to 3 Å to make room for them, and how fast such a form arises is unknown. A formation energy has the Fermi level at the conduction edge, counts O from ½O₂ and H from ½H₂ at rest, and has Kumagai and Oba's correction for a charge's images. A level (q/q′) is the Fermi level at which those charges tie. Levels are counted from the same method's conduction edge in the perfect cell, with its atoms at rest, so a negative one is in the gap and a positive one in the band. That edge is at Γ, from a 2×2×2 mesh. Electrons that spread over more than a quarter of the atoms are the band's, and give no value. Atoms' shares and charges, lengths and harmonic wavenumbers are r²SCAN's. A free energy adds the ideal gas and three modes for each atom that comes or goes, and no other change in the film's vibrations or edges. To see whether the glass itself had relaxed, each full shell's form was undone, with any missing O put back in the best of up to 25 holes. A form one hop away wasn't, and may include such a gain. It's the end of one of the lowest few hops, and others may end lower. A metal counts as bonded to O and to H within 2.65 and 2.45 Å for In, 2.6 and 2.35 Å for Sn and 2.5 and 2.25 Å for Zn. A bond to O is broken or made if it passes that by 0.15 Å on both sides. Coordinates are in Å from the O, the vacant site, the H or the middle of two H.", "film's_making": "The film is modelled by 6 cubic and periodic cells of 150 atoms, with no surface and no hydrogen of their own. They're fully oxidised (In at +3, Sn at +4, Zn at +2), so no cation dopes them, and they have no carriers. A learned potential cooled each from a melt, at 30 K/ps from 1,900 to 700 K, at no pressure. Its cations began mixed at random, and cells so small can't show whether they would separate. 1 more of this film's cells was dropped for beginning to crystallise. r²SCAN relaxed the cells to zero pressure, though a cube keeps a shear stress, mostly of 1 to 2 GPa, and aged them: it put a vacancy (neutral, and +2) or a proton at each O, or a hydride beside each metal atom, relaxed, undid that and relaxed again, and kept forms that were over 0.04 eV lower with no O–O or metal–metal bond. A wider search can still find lower ones. A sputtered or ALD film isn't made so, and its structure may differ.", "known_errors": "A random sample of defects was repeated, across some tens of amorphous oxides of In or Sn with various other cations. At the same structures, 34 r²SCAN levels differed in VASP by 0.03 eV, and 70 formation energies by 0.05 (root mean squares; 2 and 4% of the gap). From each method's conduction edge, 136 levels lay on average 0.53 eV higher in r²SCAN than in the RPA with G₀W₀'s edge, and 0.38 higher in HSE06 (20 and 14% of G₀W₀'s gap). DD-PBE0's and HISS's differed from the RPA's by 2 and 4% of it (root mean squares), though their gaps are 19 and 23% wider. None of those was a one-electron level, or that of a hydroxyl's own search. The following tests are of the same methods in amorphous In–Ga–Zn oxides, and not in this film. At 34 sites r²SCAN's search was repeated with twice the effort and another seed. Of their 60 forms, 49 kept their energy within 0.05 eV. Seven came out lower, by up to 0.4 eV (about 30% of r²SCAN's gap), and four higher, by up to 0.75. Forms in five compositions were relaxed again in cells eight times as large, in r²SCAN at the lower cutoff and with no new search. Some bare vacancies then gave their electrons to the band, and fell by 0.4 to 1.5 eV (30% of r²SCAN's gap or more), so the small cell can hold forms that a film wouldn't. They were all three neutral ones whose filled level lay within 0.3 eV of the conduction edge, three of 13 from there to 0.7, and seven of nine at +1 within 0.6, but none of 13 deeper forms. With electrons kept at the defect, 39 levels moved by 0.05 eV (root mean square; 4% of that gap), and 81 formation energies by 0.06, but 20 others, in which more than five atoms move over 0.5 Å, by 0.18 (15%). Where the ionised vacancy barely stays at its site, how far it settles depends on the search. ", "lab_check": "Nothing that this method gives for defects in this film has been checked against measurements. Against six measured amorphous oxides with Sn or Mg, HSE06's gaps were on average 31% too narrow, and HISS's and DD-PBE0's 12 and 15% off (root mean squares). What follows is of the same method in oxides of In, Ga and Zn alone. We found no measured thermodynamic level or formation energy of this defect in an amorphous film, so those and their trends with composition are unchecked. In crystalline ZnO, each method makes the vacancy deep, with no stable +1 charge, as is observed. Its filled level's depth there was 32% (1.0 eV) less than its absorption peak's energy in HSE06, which misses our bar of 0.8 eV, and 9 to 11% less in DD-PBE0 and HISS. With no bar set, 53 neutral vacancies' filled levels in amorphous InGaZnO₄ were compared with the mean optical depths of states in two sorts of transistor, which were put down to vacancies only by comparison with DFT. On average HSE06's were 17 and 31% too shallow, DD-PBE0's 36 and 13% too deep, and HISS's within 15%. HSE06's gap of amorphous InGaZnO₄ is 21% under measured ones, and DD-PBE0's and HISS's are 8 to 9% over.", "cell": {"atoms": "In20 Sn20 Zn20 O90", "side_Å": 12.39, "film's_density_g/cm³": 6.49}, "site": "cell 6, site 109 (In2Sn), an O that was chosen at random, apart from its cell's others", "that_O_in_the_perfect_film": {"its_metals_(and_how_many_O_each_has)": "Sn at 1.98 Å (6 O), In at 2.02 Å (6 O), In at 2.14 Å (6 O)", "Bader_charge_e": -1.29, "electron's_potential_energy_over_the_mean_at_O_eV": 0.09, "atoms_within_3.5_Å_xyz": "O 0.00 0.00 0.00; Sn 0.46 1.71 -0.90; In 0.38 -1.80 -0.83; In -0.72 -0.46 1.96; Zn -2.47 0.31 -0.96; O -1.03 -2.32 0.83; O 2.23 1.66 0.06; O -1.59 -1.57 -1.70; O 0.56 1.04 2.55; O -2.34 1.01 1.22; O -1.30 1.57 -1.99; O 1.56 0.51 -2.44; O -0.60 3.06 0.30; O 2.56 -2.05 -1.07"}, "cell's_gap_eV": {"r²SCAN": 0.93, "HSE06": 1.97, "DD-PBE0": 2.72, "HISS": 2.87, "HSE06, relaxed": 2.05}, "calculated_static_permittivity_in_the_correction": 15.0, "charges": [{"charge": "+2", "starting_structures": "25, of which 3 went to another place or bonding", "film's_change": {"furthest_move": "O by 1.08 Å", "move_over_0.5_Å": "1 O and 3 Zn", "bonds_broken": "1 Sn–O and 3 Zn–O", "bonds_made": "1 In–O and 2 Zn–O"}, "atoms_within_3.5_Å_xyz": "O 1.18 0.16 -1.51; In 0.42 -1.72 -0.90; Sn 0.42 1.89 -0.70; O -0.89 -2.05 0.81; In -0.80 -0.48 2.24; O 0.50 1.10 2.23; O -1.32 1.61 -1.76; O -1.51 -1.53 -1.72; O -2.26 1.00 1.42; O 2.19 1.93 0.21; Zn -2.85 0.77 -0.79; O -0.66 3.17 0.43", "formation_energy_eV": {"r²SCAN": 3.26, "HSE06": 3.39, "DD-PBE0": 4.08, "HISS": 4.61, "HSE06, relaxed": 3.49}, "of_which_the_images'_correction_in_r²SCAN_eV": 0.35, "a_lower_form_one_hop_away": {"hop": "the vacancy moves", "barrier_in_r²SCAN_eV": 0.22, "formation_energy_eV": {"r²SCAN": 2.65, "HSE06": 2.9, "DD-PBE0": 3.59, "HISS": 4.17, "HSE06, relaxed": 3.01}}}, {"charge": "+1", "starting_structures": "3, of which 1 gave electrons to the conduction band", "trapped_electrons": {"of_the_highest_filled_level": "Sn with 5 O has 17% (and gains 0.40 e), In with 6 O has 12% (and gains 0.20 e)", "closest_of_those_metals": "Sn–In at 3.33 Å, against 3.51 in the perfect film"}, "film's_change": {"furthest_move": "Zn by 0.54 Å", "move_over_0.5_Å": "1 Zn", "bonds_broken": "1 Zn–O", "bonds_made": "1 In–O and 1 Zn–O"}, "trapped_electrons'_Kohn–Sham_level_eV": {"r²SCAN": -0.36, "HSE06": -0.8, "DD-PBE0": -1.48, "HISS": -1.3, "HSE06, relaxed": -0.87}, "formation_energy_eV": {"r²SCAN": 3.38, "HSE06": 3.43, "DD-PBE0": 3.8, "HISS": 4.39, "HSE06, relaxed": 3.49}, "of_which_the_images'_correction_in_r²SCAN_eV": 0.11}, {"charge": "0", "starting_structures": "32", "trapped_electrons": {"of_the_highest_filled_level": "In with 5 O has 17% (and gains 0.51 e), Sn with 5 O has 16% (and gains 0.65 e)", "closest_of_those_metals": "In–Sn at 3.01 Å, against 3.51 in the perfect film"}, "film's_change": {"furthest_move": "Zn by 0.50 Å", "bonds_broken": "1 Zn–O", "bonds_made": "1 In–O and 1 Zn–O"}, "atoms_within_3.5_Å_xyz": "Sn 0.39 1.45 -0.89; In 0.40 -1.56 -0.68; In -0.77 -0.50 2.18; O -1.02 -2.17 0.90; O 0.52 1.07 2.37; O 2.23 1.52 0.02; O -1.52 -1.56 -1.64; O -2.26 0.94 1.37; O -1.39 1.48 -2.00; Zn -2.79 0.68 -0.82; O -0.67 2.99 0.25; O 1.64 0.64 -2.64; O 2.60 -1.97 -1.08", "trapped_electrons'_Kohn–Sham_level_eV": {"r²SCAN": -0.65, "HSE06": -1.22, "DD-PBE0": -1.92, "HISS": -1.78, "HSE06, relaxed": -1.3}, "formation_energy_eV": {"r²SCAN": 3.16, "HSE06": 2.96, "DD-PBE0": 2.99, "HISS": 3.48, "HSE06, relaxed": 2.97}}], "level_(+2/0)_from_the_conduction_edge_eV": {"r²SCAN": -0.05, "HSE06": -0.22, "DD-PBE0": -0.54, "HISS": -0.57, "HSE06, relaxed": -0.26}, "that_level_with_the_lower_forms_one_hop_away_eV": {"r²SCAN": 0.25, "HSE06": 0.03, "DD-PBE0": -0.3, "HISS": -0.34, "HSE06, relaxed": -0.02}, "stable_charge_at_the_conduction_edge,_before_any_hop": {"r²SCAN": "0", "HSE06": "0", "DD-PBE0": "0", "HISS": "0", "HSE06, relaxed": "0"}, "those_methods_agree_on_it": true, "levels_with_every_charge_at_the_chosen_site_eV": {"(+2/+1)": {"r²SCAN": 0.12, "HSE06": 0.04, "DD-PBE0": -0.28, "HISS": -0.23, "HSE06, relaxed": 0.0}, "(+1/0)": {"r²SCAN": -0.22, "HSE06": -0.47, "DD-PBE0": -0.81, "HISS": -0.91, "HSE06, relaxed": -0.52}}, "correlation_energy_U_there,_the_second_electron's_level_less_the_first's_eV": {"r²SCAN": -0.34, "HSE06": -0.51, "DD-PBE0": -0.53, "HISS": -0.68, "HSE06, relaxed": -0.52}, "notes": ["At charge +1, in r²SCAN, the highest filled level lies over the conduction edge or within 0.6 eV of it, so in a larger cell the band may take its electrons.", "In r²SCAN and HSE06, the other charge is the stable one after that hop."], "note_on_the_runs": "A run of rough relaxations has up to four, with the time of all and the steps of the longest.", "run_times": ["rough r²SCAN relaxations of a search, in our DFT code, 28 runs (149 to 150 atoms): 83 to 2,958 s each on 4 vCPUs (AMD EPYC, Intel Xeon).", "relaxations with a learned potential, and not DFT, 2 runs (149 atoms): 5 to 7 s each on one shared H100.", "r²SCAN relaxation and single point, in our DFT code, 6 runs (149 to 150 atoms): 126 to 556 s each on 8 vCPUs (AMD EPYC, Intel Xeon).", "single points in HSE06, DD-PBE0, HISS, with the search for lower states, in our DFT code, 4 runs (149 to 150 atoms): 39 to 178 s each on one H100.", "HSE06 relaxation and single point, in our DFT code, 4 runs (149 to 150 atoms): 21 to 64 s each on one H100.", "the molecule O₂ in each method, in our DFT code (2 atoms): 66 s on one H200.", "r²SCAN force constants by finite differences, in our DFT code (150 atoms): 160 s on 8 vCPUs (AMD EPYC).", "single points in r²SCAN, HSE06, DD-PBE0, HISS, with the search for lower states, in our DFT code (150 atoms): 102 s on one H100.", "single points in HSE06, with the search for lower states, in our DFT code (150 atoms): 49 s on one H100."]}